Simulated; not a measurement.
{"series": "Guests put into the same voids of amorphous Ta₅₀Si₂₀N₃₀, in which only the guest changes", "guest": "Nb", "host": "amorphous Ta₅₀Si₂₀N₃₀", "what": "One extra Nb atom, put in turn into each cell's roomiest void and the roomiest that lies 4.5 Å or more from that, and the lowest way that was found out of the place in which it comes to rest. That can be the site of a host atom, which it has pushed away. These are single hops, often uphill or with neighbours moving too, and not a path across the film.", "method": "Plane-wave PAW DFT in our DFT code, in neutral cells at the host's own lattice, with a Gaussian smearing of 0.1 eV and no vibrational terms. r²SCAN relaxed the atoms to about 0.025 eV/Å, and ran climbing-image elastic bands to 0.06, at the one k-point (¼, ¼, ¼) and without the program's default test that a top has only one unstable direction. Its energies are single points with a search for lower electronic states, on a shifted 2×2×2 mesh, with a smooth cutoff centred on 510 eV, and are extrapolated to no smearing. PBEsol and RPBE have the same structures, scaled to the host's volume in that functional, with no relaxation or search of their own, so a very low barrier can come out negative. They start from r²SCAN's state, or for a foreign guest from V to Ni afresh, with a moment on it.", "search": "The learned potential PET-MAD-S 1.6 let the guest fall, up to six times, to any lower state that it found within 2 Å or behind a barrier under 0.3 eV. It then pulled it in up to 16 directions until it rested in a well 2 Å or more away, and relaxed up to six of those paths. r²SCAN ran up to four of the lowest. From r²SCAN's start, another learned potential then made bands to up to 32 points around the guest, and r²SCAN ran up to three of the lowest. Where r²SCAN met a lower start, both searches proposed again from there, for up to six rounds in all. r²SCAN's lowest band from the last start that moves the guest 1.8 Å or more is given, with any that ends in a well preferred. In 4 of the voids a like guest's result pointed to a much lower path or site, so its path, or its whole structure with this guest in its place, was tried too, with more rounds from any lower start. ", "definitions": "The solution energy is the cell's with the guest, less the host's and that of an atom of the guest's element. Where the host relaxed to a lower state once the guest was taken out, that state is the reference (host_settled_by_eV). The barrier is the path's top over its start, and the top over the element is the sum of those two. Any settling of the glass along the path counts in its top and end. Where the guest's resting place includes the chief moves of a still lower state, which the same cell reached once a guest was taken out in another run, that one is the reference (host_settled_in_another_run_by_eV). An element's reference is its crystal, relaxed in each functional: body-centred cubic Nb. A rate is (kT/h) exp(−barrier/kT), with that prefactor assumed, for a guest that is already at the start. It ignores the hop back, and so is no rate of diffusion. Neighbours lie within 0.45 Å of the sum of the two covalent radii. Charges and volumes are Bader's, and are null where the program warned of unstable basins at or beside the guest, and for Be, whose charges proved erratic. Moments are Hirshfeld's, and in a host that is otherwise no magnet a small one on the cell alone may be an artefact. atoms_near lists those within 3.6 Å of the guest, by their x, y and z from it in Å. band is at the one k-point, and gives each image's distance of the guest from its start in Å, and its energy in eV. Of the other bands, an unfinished one was usually stopped as too high, so its top is no saddle, and one to no well ends under 0.05 eV below its top. band's_warnings are the program's own codes. estimated_change_at_a_relaxed_volume_eV comes from the pressures and the bulk modulus, and isn't included in any value.", "lab_check": "This missed its check. It rests on three loose measurements of Cu's activation energy, with a mark of 25% on average. The last probably includes the energy of solution, and our mean top over the element is 58% under it. We found no value that we could use for amorphous Ta–N, Ta–Si–N, Ti–Si–N, W–N or a carbide. In 32 scored cases in metallic glasses the same barrier was on average 53% off, and too low in all. So these single hops' barriers and rates shouldn't be taken for those of long-range diffusion. No solution energy was checked.", "known_errors": "Sites differ, so in nitrides and carbides a case's mean solution energy has a standard error of about 0.24 eV (34% of its typical size), and its mean barrier one of 0.23 eV (18%). In other hosts those are 0.16 eV (26%) and 0.18 eV (16%). A missed path leaves a barrier too high, and a missed site leaves a solution energy too high and usually its barrier too low. A settling of the glass that no run exposed counts as binding, and leaves a solution energy too low. The later rounds of the search lowered the first round's top by over 0.1 eV in 161 of 791 voids. In 5% of hops the motion across the top is chiefly the host's, so the barrier of the guest's own step may differ. In 15 cases, a search twice as hard from another seed moved 90 solution energies by a mean of 0.24 eV (31% of their mean size): 22 down and 14 up by over 0.1 eV, and at worst by 2.0. It moved 88 barriers by a mean of 0.29 eV (22% of their mean size): 22 down and 24 up by over 0.1 eV, and at worst by 2.5. It moved those 15 cases' mean barriers by a mean of 0.16 eV (12% of their mean size). Going from the one k-point to the mesh moved 1309 barriers of voids and vacancies by a mean of 0.05 eV (5% of their mean size), and a 3×3×3 mesh then moved 16 voids' barriers by a mean of 0.02 eV (1% of their mean size). VASP's r²SCAN, on the same structures, differed from 23 barriers by a mean of 0.005 eV (0.5% of their mean size). The test of a top's order left 13 voids' barriers unchanged, 12 of them in metallic glasses. Three more, in trial cells of nitrides, gave no comparison, as the repeat found a lower start. No larger cell was tried.", "the_host": {"cells": "3 periodic cells with no surface, chosen from four or five for a low energy and no strong Bragg peak, though so small a cell can be partly ordered or demixed. Learned potentials quenched them from the melt (NEP89, under 1 GPa, at about 9, 30 and 100 K/ps), with springs to keep hot anions from pairing. The learned PET-MAD-S 1.6 annealed each briefly and kept whichever of 750 or more local disturbances, swaps of unlike atoms among them, lowered it, and r²SCAN relaxed it to about zero stress. Such a glass can still settle further, and a deposited film can be more porous, less pure or crystalline.", "atoms_in_a_cell": {"N": 33, "Si": 22, "Ta": 55}, "in_r²SCAN_without_spin": {"density_g_cm3": 12.28, "one_cell's_rough_bulk_modulus_GPa": 220, "states_at_the_Fermi_level_per_eV_and_atom": 0.37, "mean_Bader_charges_e": {"N": -1.72, "Si": -0.85, "Ta": 1.37}}}, "over_the_voids": {"solution_energy_eV": {"count": 6, "r²SCAN's_standard_error": 0.2, "methods'_agreement_beyond_0.05_eV": {"on_each_member's_sign": {"agree": 6, "disagree": 0}, "on_each_pair's_order": {"agree": 14, "disagree": 1}}}, "barrier_eV": {"count": 6, "r²SCAN's_standard_error": 0.39, "methods'_agreement_beyond_0.05_eV": {"on_each_member's_sign": {"agree": 6, "disagree": 0}, "on_each_pair's_order": {"agree": 13}}}, "top_over_the_element_eV": {"count": 6, "r²SCAN's_standard_error": 0.27, "methods'_agreement_beyond_0.05_eV": {"on_each_member's_sign": {"agree": 6, "disagree": 0}, "on_each_pair's_order": {"agree": 15, "disagree": 0}}}}, "voids": [{"cell": 1, "solution_energy_eV": {"PBEsol": -0.51, "RPBE": -0.33}, "barrier_eV": {"PBEsol": 1.25, "RPBE": 1.06}, "top_over_the_element_eV": {"PBEsol": 0.74, "RPBE": 0.73}, "end_over_start_eV": {"PBEsol": 0.61, "RPBE": 0.25}, "log10_of_the_hop's_rate_per_s": {"100 °C": {"r²SCAN": -1.6, "PBEsol": -4.0, "RPBE": -1.5, "spread": 2.5}, "400 °C": {"r²SCAN": 5.1, "PBEsol": 3.8, "RPBE": 5.2, "spread": 1.4}}, "in_r²SCAN": {"start's_distance_from_the_void_Å": 0.5, "at_the_start": {"neighbours": {"N": {"count": 2, "shortest_Å": 2.1, "mean_Å": 2.19}, "Si": {"count": 4, "shortest_Å": 2.51, "mean_Å": 2.69}, "Ta": {"count": 7, "shortest_Å": 2.77, "mean_Å": 3.04}}, "charge_e": 0.96, "volume_Å³": 14.2, "moment_μB": 0.0}, "host_atoms_displaced_over_1_Å_at_the_start": {}, "rise_in_the_cell's_pressure_on_insertion_GPa": 2.2, "estimated_change_at_a_relaxed_volume_eV": {"solution_energy": -0.09, "barrier": 0.03}, "at_the_top": {"neighbours": {"Si": {"count": 5, "shortest_Å": 2.39, "mean_Å": 2.73}, "Ta": {"count": 6, "shortest_Å": 2.75, "mean_Å": 3.24}}, "charge_e": 0.72, "volume_Å³": 16.3, "moment_μB": 0.0, "atoms_near": "Si -0.36 0.34 -2.34; Si -1.29 -1.50 1.59; Ta 1.10 -0.94 2.34; Si 1.52 -2.31 -0.46; N -0.75 2.53 1.20; Si 1.69 1.61 1.75; Ta 2.20 1.33 -1.38; Si 2.95 -0.36 0.51; Ta -1.47 1.14 2.44; Si -3.17 0.52 0.43; Si -1.89 -2.88 -0.26; Ta -2.57 1.48 -1.83; Ta 1.28 -1.34 -2.98"}, "moving_most_across_the_top": "the guest", "at_the_end": {"neighbours": {"Si": {"count": 6, "shortest_Å": 2.43, "mean_Å": 2.58}, "Ta": {"count": 5, "shortest_Å": 2.87, "mean_Å": 3.19}}, "charge_e": 0.76, "volume_Å³": 15.7, "moment_μB": 0.0}, "jump_Å": 2.31, "neighbours_left_behind": 9, "other_atoms_that_moved_over_1_Å": [], "band": [[0.0, 0.0], [0.1, 0.29], [0.6, 0.82], [1.2, 1.15], [2.0, 0.73], [2.3, 0.6], [2.3, 0.35]], "other_bands'_tops_eV": ["1.15", "1.34 (unfinished)", "2.55 (unfinished)"], "moved_with_spin": false, "rise_in_the_cell's_pressure_from_start_to_top_GPa": -0.43}}, {"cell": 1, "doubts": ["Some of these results are doubtful; see the notes after them."], "barrier_eV": {"PBEsol": 1.19, "RPBE": 1.16}, "end_over_start_eV": {"r²SCAN": 0.12, "PBEsol": 0.19, "RPBE": 0.03}, "log10_of_the_hop's_rate_per_s": {"100 °C": {"r²SCAN": -5.9, "PBEsol": -3.2, "RPBE": -2.8, "spread": 3.1}, "400 °C": {"r²SCAN": 2.7, "PBEsol": 4.2, "RPBE": 4.4, "spread": 1.7}}, "in_r²SCAN": {"start's_distance_from_the_void_Å": 0.4, "at_the_start": {"neighbours": {"N": {"count": 2, "shortest_Å": 2.29, "mean_Å": 2.29}, "Si": {"count": 3, "shortest_Å": 2.5, "mean_Å": 2.63}, "Ta": {"count": 9, "shortest_Å": 2.73, "mean_Å": 3.05}}, "charge_e": 0.65, "volume_Å³": 13.9, "moment_μB": 0.0}, "host_atoms_displaced_over_1_Å_at_the_start": {}, "rise_in_the_cell's_pressure_on_insertion_GPa": 1.74, "estimated_change_at_a_relaxed_volume_eV": {"solution_energy": -0.06, "barrier": -0.01}, "at_the_top": {"neighbours": {"N": {"count": 2, "shortest_Å": 2.23, "mean_Å": 2.27}, "Si": {"count": 3, "shortest_Å": 2.6, "mean_Å": 2.68}, "Ta": {"count": 10, "shortest_Å": 2.62, "mean_Å": 3.15}}, "charge_e": 0.85, "volume_Å³": 13.8, "moment_μB": 0.0}, "moving_most_across_the_top": "Si, 4.9 Å from the guest", "at_the_end": {"neighbours": {"N": {"count": 3, "shortest_Å": 2.13, "mean_Å": 2.16}, "Si": {"count": 2, "shortest_Å": 2.63, "mean_Å": 2.85}, "Ta": {"count": 10, "shortest_Å": 2.88, "mean_Å": 3.26}}, "charge_e": 1.34, "volume_Å³": 14.0, "moment_μB": 0.0}, "jump_Å": 2.19, "neighbours_left_behind": 5, "other_atoms_that_moved_over_1_Å": ["Ta 2.2", "Si 2.2"], "band": [[0.0, 0.0], [0.1, 0.17], [0.1, 1.25], [0.3, 1.38], [0.4, 0.92], [0.5, 0.67], [0.8, 0.57], [2.1, -0.07], [2.3, -0.61], [2.2, -0.48], [2.2, 0.16]], "band's_warnings": ["neb_end_point"], "other_bands'_tops_eV": ["2.28", "1.54 (unfinished)", "3.40 (unfinished)", "3.60 (unfinished)", "4.50 (unfinished)"], "proposed_paths_that_gave_no_band": 1, "moved_with_spin": false, "rise_in_the_cell's_pressure_from_start_to_top_GPa": 0.14}, "notes_on_the_results": {"doubts": ["The motion across the top is chiefly that of other atoms, so the barrier of the hopping atom's own step may differ.", "Between its ends the band dips 0.6 eV below both, so the barrier isn't that of leaving the lowest state on the way."]}}, {"cell": 2, "doubts": ["Some of these results are doubtful; see the notes after them."], "solution_energy_eV": {"r²SCAN": -0.8, "PBEsol": -0.91, "RPBE": -0.68}, "barrier_eV": {"r²SCAN": 2.2, "PBEsol": 2.01, "RPBE": 2.06}, "top_over_the_element_eV": {"r²SCAN": 1.4, "PBEsol": 1.09}, "end_over_start_eV": {"r²SCAN": 2.06, "PBEsol": 1.91, "RPBE": 1.87}, "log10_of_the_hop's_rate_per_s": {"100 °C": {"r²SCAN": -16.9, "PBEsol": -14.2, "RPBE": -15.0, "spread": 2.7}, "400 °C": {"r²SCAN": -3.4, "PBEsol": -1.9, "RPBE": -2.3, "spread": 1.5}}, "host_settled_by_eV": {"r²SCAN": 1.43}, "in_r²SCAN": {"start's_distance_from_the_void_Å": 0.3, "at_the_start": {"neighbours": {"N": {"count": 2, "shortest_Å": 2.13, "mean_Å": 2.28}, "Si": {"count": 3, "shortest_Å": 2.44, "mean_Å": 2.69}, "Ta": {"count": 8, "shortest_Å": 2.75, "mean_Å": 2.97}}, "charge_e": 0.7, "volume_Å³": 14.6, "moment_μB": 0.0}, "host_atoms_displaced_over_1_Å_at_the_start": {"N": 4, "Si": 1, "Ta": 1}, "rise_in_the_cell's_pressure_on_insertion_GPa": 1.39, "estimated_change_at_a_relaxed_volume_eV": {"solution_energy": -0.05, "barrier": -0.03}, "at_the_top": {"neighbours": {"N": {"count": 1, "shortest_Å": 2.14, "mean_Å": 2.14}, "Si": {"count": 2, "shortest_Å": 2.58, "mean_Å": 2.6}, "Ta": {"count": 8, "shortest_Å": 2.61, "mean_Å": 3.05}}, "charge_e": 0.56, "volume_Å³": 16.0, "moment_μB": 0.0, "atoms_near": "N 1.87 0.85 0.62; Si -0.17 2.02 -1.60; Ta 0.64 -1.25 -2.20; Si -0.99 -1.87 1.53; Ta 1.56 -0.50 2.22; Ta -1.25 0.77 2.34; Ta 0.72 2.65 0.78; N 1.76 -2.23 -0.83; Ta -2.16 -1.74 -1.14; Ta 2.68 1.26 -1.27; N -3.05 0.43 -1.29; N -1.19 2.73 1.73; Ta 0.09 -3.49 -0.19"}, "moving_most_across_the_top": "the guest", "at_the_end": {"neighbours": {"N": {"count": 2, "shortest_Å": 2.09, "mean_Å": 2.15}, "Si": {"count": 2, "shortest_Å": 2.53, "mean_Å": 2.65}, "Ta": {"count": 8, "shortest_Å": 2.53, "mean_Å": 3.02}}, "charge_e": 0.9, "volume_Å³": 14.4, "moment_μB": 0.0}, "jump_Å": 2.28, "neighbours_left_behind": 6, "other_atoms_that_moved_over_1_Å": ["Ta 1.5", "N 1.1"], "band": [[0.0, 0.0], [0.4, 0.64], [0.1, 0.68], [0.1, 1.41], [0.2, 1.34], [0.7, 1.93], [1.5, 2.09], [2.2, 1.94], [2.3, 1.94]], "band's_warnings": ["neb_end_point"], "other_bands'_tops_eV": ["2.10", "3.04", "2.70 (unfinished)", "2.83 (unfinished)", "2.99 (unfinished)", "3.16 (unfinished)"], "moved_with_spin": false, "rise_in_the_cell's_pressure_from_start_to_top_GPa": 0.44}, "notes_on_the_results": {"doubts": ["The host settled by 1.4 eV around this guest, so its cell is no longer quite the one that other guests met."]}}, {"cell": 2, "took_the_site_of_a_host_atom": "Ta", "end_over_start_eV": {"PBEsol": 3.54, "RPBE": 2.82}, "log10_of_the_hop's_rate_per_s": {"100 °C": {"r²SCAN": -35.5, "PBEsol": -38.7, "RPBE": -31.1, "spread": 7.6}, "400 °C": {"r²SCAN": -13.7, "PBEsol": -15.5, "RPBE": -11.2, "spread": 4.3}}, "host_settled_in_another_run_by_eV": {"r²SCAN": 0.65}, "in_r²SCAN": {"start's_distance_from_the_void_Å": 2.2, "at_the_start": {"neighbours": {"N": {"count": 4, "shortest_Å": 2.09, "mean_Å": 2.2}, "Si": {"count": 2, "shortest_Å": 2.86, "mean_Å": 2.98}, "Ta": {"count": 9, "shortest_Å": 2.9, "mean_Å": 3.15}}, "charge_e": 1.51, "volume_Å³": 13.1, "moment_μB": 0.0}, "host_atoms_displaced_over_1_Å_at_the_start": {"N": 3, "Ta": 1}, "rise_in_the_cell's_pressure_on_insertion_GPa": 0.25, "estimated_change_at_a_relaxed_volume_eV": {"solution_energy": 0.0, "barrier": -0.09}, "at_the_top": {"neighbours": {"N": {"count": 1, "shortest_Å": 2.2, "mean_Å": 2.2}, "Si": {"count": 4, "shortest_Å": 2.41, "mean_Å": 2.7}, "Ta": {"count": 6, "shortest_Å": 2.75, "mean_Å": 2.92}}, "charge_e": 0.62, "volume_Å³": 15.8, "moment_μB": 0.0}, "moving_most_across_the_top": "Ta, 2.8 Å from the guest", "at_the_end": {"neighbours": {"N": {"count": 1, "shortest_Å": 2.17, "mean_Å": 2.17}, "Si": {"count": 4, "shortest_Å": 2.41, "mean_Å": 2.63}, "Ta": {"count": 7, "shortest_Å": 2.73, "mean_Å": 3.02}}, "charge_e": 0.61, "volume_Å³": 15.5, "moment_μB": 0.0}, "jump_Å": 3.12, "neighbours_left_behind": 10, "other_atoms_that_moved_over_1_Å": ["Ta 1.5"], "band": [[0.0, 0.0], [0.0, -0.03], [0.1, 0.11], [0.5, 0.77], [1.1, 1.97], [1.7, 2.66], [2.0, 2.99], [2.6, 3.34], [2.9, 3.37], [3.1, 3.09], [3.1, 2.99]], "band's_warnings": ["neb_end_point"], "other_bands'_tops_eV": ["3.37", "2.98 (to no well)"], "moved_with_spin": false, "rise_in_the_cell's_pressure_from_start_to_top_GPa": 1.64}}, {"cell": 3, "solution_energy_eV": {"r²SCAN": -0.14, "PBEsol": -0.45, "RPBE": -0.1}, "barrier_eV": {"r²SCAN": 1.27, "PBEsol": 1.35, "RPBE": 1.26}, "top_over_the_element_eV": {"r²SCAN": 1.13, "PBEsol": 0.9, "RPBE": 1.16}, "end_over_start_eV": {"r²SCAN": -0.18, "PBEsol": 0.3, "RPBE": 0.05}, "log10_of_the_hop's_rate_per_s": {"100 °C": {"r²SCAN": -4.2, "PBEsol": -5.3, "RPBE": -4.1, "spread": 1.2}, "400 °C": {"r²SCAN": 3.6, "PBEsol": 3.1, "RPBE": 3.7, "spread": 0.6}}, "in_r²SCAN": {"start's_distance_from_the_void_Å": 1.7, "at_the_start": {"neighbours": {"N": {"count": 3, "shortest_Å": 2.16, "mean_Å": 2.26}, "Si": {"count": 2, "shortest_Å": 2.52, "mean_Å": 2.53}, "Ta": {"count": 10, "shortest_Å": 2.9, "mean_Å": 3.17}}, "charge_e": 1.15, "volume_Å³": 13.8, "moment_μB": 0.0}, "host_atoms_displaced_over_1_Å_at_the_start": {"Si": 2}, "rise_in_the_cell's_pressure_on_insertion_GPa": 1.73, "estimated_change_at_a_relaxed_volume_eV": {"solution_energy": -0.07, "barrier": -0.01}, "at_the_top": {"neighbours": {"N": {"count": 3, "shortest_Å": 2.07, "mean_Å": 2.17}, "Si": {"count": 2, "shortest_Å": 2.57, "mean_Å": 2.59}, "Ta": {"count": 9, "shortest_Å": 2.61, "mean_Å": 3.11}}, "charge_e": 1.01, "volume_Å³": 13.6, "moment_μB": 0.0}, "moving_most_across_the_top": "N, 2.1 Å from the guest", "at_the_end": {"neighbours": {"N": {"count": 3, "shortest_Å": 2.01, "mean_Å": 2.04}, "Si": {"count": 1, "shortest_Å": 2.56, "mean_Å": 2.56}, "Ta": {"count": 10, "shortest_Å": 2.85, "mean_Å": 3.25}}, "charge_e": 1.55, "volume_Å³": 12.9, "moment_μB": 0.0}, "jump_Å": 2.77, "neighbours_left_behind": 7, "other_atoms_that_moved_over_1_Å": ["Ta 1.9", "Si 1.2", "Si 1.0"], "band": [[0.0, 0.0], [0.5, 0.73], [1.4, 1.12], [1.8, 1.06], [2.0, 1.22], [1.9, 1.37], [1.9, 1.28], [2.2, 1.26], [2.5, 0.42], [2.9, 0.18], [2.8, -0.11]], "other_bands'_tops_eV": ["3.43 (unfinished)", "3.57 (unfinished)", "3.99 (unfinished)"], "moved_with_spin": false, "rise_in_the_cell's_pressure_from_start_to_top_GPa": 0.08}}, {"cell": 3, "took_the_site_of_a_host_atom": "Si", "solution_energy_eV": {"r²SCAN": -0.23, "PBEsol": -0.12, "RPBE": -0.12}, "barrier_eV": {"r²SCAN": 2.46, "PBEsol": 2.36, "RPBE": 2.36}, "top_over_the_element_eV": {"r²SCAN": 2.23, "PBEsol": 2.24, "RPBE": 2.24}, "end_over_start_eV": {"r²SCAN": 1.46, "PBEsol": 1.34, "RPBE": 1.4}, "log10_of_the_hop's_rate_per_s": {"100 °C": {"r²SCAN": -20.3, "PBEsol": -18.9, "RPBE": -19.0, "spread": 1.4}, "400 °C": {"r²SCAN": -5.3, "PBEsol": -4.5, "RPBE": -4.6, "spread": 0.8}}, "in_r²SCAN": {"start's_distance_from_the_void_Å": 2.0, "at_the_start": {"neighbours": {"N": {"count": 1, "shortest_Å": 2.2, "mean_Å": 2.2}, "Si": {"count": 4, "shortest_Å": 2.61, "mean_Å": 2.71}, "Ta": {"count": 9, "shortest_Å": 2.81, "mean_Å": 3.09}}, "charge_e": 0.76, "volume_Å³": 14.8, "moment_μB": 0.0}, "host_atoms_displaced_over_1_Å_at_the_start": {"Si": 2}, "rise_in_the_cell's_pressure_on_insertion_GPa": 2.8, "estimated_change_at_a_relaxed_volume_eV": {"solution_energy": -0.18, "barrier": -0.01}, "at_the_top": {"neighbours": {"N": {"count": 3, "shortest_Å": 2.23, "mean_Å": 2.39}, "Si": {"count": 3, "shortest_Å": 2.54, "mean_Å": 2.56}, "Ta": {"count": 7, "shortest_Å": 2.68, "mean_Å": 3.13}}, "charge_e": 1.04, "volume_Å³": 14.4, "moment_μB": 0.0}, "moving_most_across_the_top": "the guest", "at_the_end": {"neighbours": {"N": {"count": 2, "shortest_Å": 2.08, "mean_Å": 2.14}, "Si": {"count": 3, "shortest_Å": 2.57, "mean_Å": 2.66}, "Ta": {"count": 8, "shortest_Å": 2.84, "mean_Å": 3.03}}, "charge_e": 0.94, "volume_Å³": 14.3, "moment_μB": 0.0}, "jump_Å": 2.65, "neighbours_left_behind": 7, "other_atoms_that_moved_over_1_Å": ["Ta 2.7", "N 1.0"], "band": [[0.0, 0.0], [0.0, 0.28], [0.2, 0.55], [0.4, 1.63], [0.3, 1.42], [0.3, 0.72], [0.2, 0.69], [0.8, 1.81], [1.8, 2.27], [2.5, 1.51], [2.6, 1.23]], "other_bands'_tops_eV": ["2.27", "6.57 (unfinished)"], "moved_with_spin": false, "rise_in_the_cell's_pressure_from_start_to_top_GPa": 0.08}}], "run_times": ["a search for paths on the learned potential PET-MAD-S 1.6 (111 atoms): 3,632 s on 16 vCPUs (Intel Xeon).", "r²SCAN relaxations and elastic bands in our DFT code, for a guest in a void, 24 runs (111 atoms): 29 to 221 s each on one H100.", "searches for saddles and their ends with a learned potential, and not DFT, 9 runs (111 atoms): 44 to 121 s each on one shared H100.", "searches for lower electronic states, and single points in r²SCAN, PBEsol and RPBE, in our DFT code, 7 runs (110 to 111 atoms): 41 to 130 s each on one H100.", "a search for paths on the learned potential PET-MAD-S 1.6, 5 runs (111 atoms): 1,107 to 3,091 s each on 4 vCPUs (AMD EPYC, Intel Xeon).", "r²SCAN relaxation of an element's crystal in our DFT code (1 atoms): 9 s on 8 vCPUs (AMD EPYC).", "PBEsol relaxation of an element's crystal in our DFT code (1 atoms): 7 s on 8 vCPUs (AMD EPYC).", "RPBE relaxation of an element's crystal in our DFT code (1 atoms): 6 s on 8 vCPUs (AMD EPYC).", "searches for lower electronic states, and single points in r²SCAN, PBEsol and RPBE, in our DFT code, 3 runs (110 atoms): 40 to 50 s each on one H200."]}